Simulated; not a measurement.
{"formula": "ScBr3", "space_group": "R-3", "property": "large polarons", "method": {"name": "r²SCAN+rVV10, by Fröhlich's model and Feynman's solution of it, from the band masses, the Born charges and the vibrations at Γ, with the response to a field in r²SCAN", "program": "dft", "known_error": "In our tests on six simple semiconductors and halides, the electrons' coupling lay within 20% of the value that follows from measurements in five (listed by Devreese, arXiv:cond-mat/0004497) and was half of it in CuCl (whose measured phonon we took from memory), and holes, edges of d or f bands and compounds of Pb, Bi or Po weren't tested."}, "notes": ["Spin–orbit coupling is left out. Where an edge is made of the levels of Br, other than s levels, it can change that carrier's mass severalfold, and the other values change with the mass.", "Masses are in electron masses, at the polar phonons' energy from each band edge, and α is the Fröhlich coupling. The model leaves out short-range forces, which can trap a carrier whatever its α.", "Here k is in the reciprocal vectors of the cell that is given.", "The remaining notes are on the crystal's structure and ground state.", "The gap of a halide in r²SCAN+rVV10 is typically 25 to 35% too narrow, by our tests."], "values": {"electron_frohlich_coupling": null, "electron_polaron_binding_meV": null, "electron_polaron_mass_m_e": null, "hole_frohlich_coupling": 3.75, "hole_polaron_binding_meV": 130, "hole_polaron_mass_m_e": null, "mean_longitudinal_polar_phonon_meV": 33}, "structure": {"cell": {"a": 6.655, "c": 18.726}, "sites": [["Sc", "6c", 0, 0, 0.1664], ["Br", "18f", 0.0007, 0.3504, 0.4187]], "relaxed_in": "r²SCAN+rVV10", "starting_structure": "a calculated one from the Materials Cloud three-dimensional crystals database, as copied in the data set Massive Atomic Diversity"}, "ground_state": {"method": "r²SCAN+rVV10", "program": "dft", "energy_above_hull_meV_per_atom": 0, "magnetic_order": "none"}, "notes_on_the_results": {"notes": ["ε∞ is 3.89 and ε₀ is 7.30, and 1/ε∞ − 1/ε₀, as a mean over directions, is 0.115. The longitudinal polar modes that screen most lie between 18 and 40 meV.", "Electrons, at the zone-boundary point k = (0.5, 0, 0.5): the conductivity mass is 3.1, and α uses ⟨√m⟩² = 4.1. Summed over the polar modes, α is 4.57, and with a mean phonon of 33 meV the length √(ħ/2mω) is 5.4 Å. The polaron is bound by 160 meV, and its mass is 20. With the band's anisotropy, the coupling adds to the polaron's mass, to first order, as α = 7.35 would in a round band. By direction and band, the masses run from about 1.1 to 24 or more, so one mass stands for them only roughly. The polaron's mass is unsure, since at so strong a coupling it rises steeply with any error in α, and the carrier may trap itself. None of these numbers for the electrons counts as a value, since in some directions their band turns back short of the energy at which its mass is fitted, so that the fitted masses jump from one direction to the next.", "Holes, at Γ: the conductivity mass is 1.3, and α uses ⟨√m⟩² = 2.2. Summed over the polar modes, α is 3.75, and with a mean phonon of 33 meV the length √(ħ/2mω) is 7.2 Å. The polaron is bound by 130 meV, and its mass is 4.9. With the band's anisotropy, the coupling adds to the polaron's mass, to first order, as α = 5.88 would in a round band. By direction and band, the masses run from about 0.33 to 7.0 or more, so one mass stands for them only roughly. The polaron's mass counts as no value, since at so strong a coupling it rises steeply with any error in α, and the carrier may trap itself.", "Each band within 0.12 eV of an edge is calculated out to 0.4 Å⁻¹ from it, and interpolated smoothly between the calculated directions. The conductivity mass is from the carriers' mean squared speed in those bands, by Boltzmann's weights. Their kT is set to two fifths of the phonons' energy, so that a parabolic band's current would be carried at that energy.", "For the coupling and the range of masses, a band is taken as a parabola in each direction, which understates α and the polaron's mass where it flattens further out. Where it doesn't reach the phonons' energy, the parabola is fitted where it comes nearest to that, and is rough. In the coupling, a split-off band counts by its Boltzmann factor at 300 K, or is left out if it's over 0.04 eV away and flat in some direction. A polaron's mass is the conductivity mass times the factor that Feynman's whole solution gives for the ellipsoid that best fits its band."]}, "run_times": {"this_property": ["r²SCAN+rVV10 finite-difference Γ-point phonons with their ground state (8 atoms, 50 k-points): 20 s on 16 vCPUs (AMD EPYC).", "r²SCAN DFPT permittivity and Born charges with their ground state (8 atoms, 50 k-points, further k-points of its own for the field's response): 11 s on 16 vCPUs (AMD EPYC).", "r²SCAN+rVV10 single point with band energies, 2 runs (8 atoms, 50 k-points): 7 s (bands at 77 k-points) and 12 s (bands at 189 k-points) on 16 vCPUs (AMD EPYC).", "r²SCAN+rVV10 single point with band energies (8 atoms, 50 k-points, bands at 8 k-points): 7 s on 4 vCPUs (AMD EPYC).", "Together these used 14 vCPU-minutes."]}}